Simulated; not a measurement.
{"formula": "Ti3Zn5", "space_group": "I4/mmm", "property": "plasma frequency and Fermi velocity", "method": {"name": "r²SCAN", "program": "The DFT code and BoltzTraP2 26.3.1", "known_error": "In our tests on 28 metals, its plasma frequencies missed the measured ones by 13% in the median and were mostly too high, most of all in the magnets Fe and FeSn, at 1.7 and 2.6 times the measured."}, "notes": ["BoltzTraP2 interpolated the bands from 387 irreducible k-points. The sums over the Fermi surface are at 300 K, without spin–orbit coupling. The plasma frequency is Drude's, unscreened. All electrons are taken to have one mean free path λ, which isn't calculated. Correlations that make electrons heavier are left out.", "These are the figures of the magnetic order that is given, and can change much with that order.", "The remaining notes are on the crystal's structure and ground state.", "r²SCAN can give a metal moments that are too large, or that the real one lacks, and can choose the wrong order."], "values": {"plasma_frequency_eV": 3.39, "rms_fermi_velocity_1e5_m_per_s": 4.1, "resistivity_times_mean_free_path_1e-16_ohm_m2": 18.7, "lowest_plasma_frequency_eV": 2.45, "highest_plasma_frequency_eV": 3.78, "resistivity_times_mean_free_path_along_best_axis_1e-16_ohm_m2": 15.5, "resistivity_times_mean_free_path_along_worst_axis_1e-16_ohm_m2": 32.0, "spin_polarisation_of_current_percent": -3}, "structure": {"cell": {"a": 4.07, "c": 14.487}, "sites": [["Ti", "2a", 0, 0, 0], ["Ti", "4e", 0, 0, 0.2491], ["Zn", "2b", 0, 0, 0.5], ["Zn", "8g", 0, 0.5, 0.1209]], "relaxed_in": "r²SCAN", "starting_structure": "a calculated one from the Alexandria database"}, "ground_state": {"method": "r²SCAN", "program": "dft", "energy_above_hull_meV_per_atom": 79, "magnetic_order": "ferrimagnetic"}, "notes_on_the_results": {"notes": ["The plasma frequency is 3.78 eV in the ab plane and 2.45 along c, with a root mean square of 3.39.", "The resistivity times λ is 15.5 × 10⁻¹⁶ Ω m² in the ab plane and 32.0 along c, with a harmonic mean of 18.7.", "The mean plasma frequency is 2.37 eV for the majority spin and 2.43 eV for the minority spin, which add in squares. In these sums the two spins have 0.15 and 0.25 states per eV and atom, with root-mean-square velocities of 4.68 and 3.71 × 10⁵ m/s. With one relaxation time, the current's spin polarisation is 3%, in favour of the minority spin."]}, "run_times": {"this_property": ["r²SCAN single point with band energies, 5 runs (8 atoms, 800 k-points, spin-polarised): from 12 s (bands at 65 k-points) to 21 s (bands at 320 k-points) on 16 vCPUs (AMD EPYC), summing to 88 s.", "BoltzTraP2, band interpolation and Boltzmann transport, 3 runs (8 atoms, 11 bands): from 5 s (65 irreducible k-points) to 7 s (387 irreducible k-points) on 4 vCPUs, summing to 17 s.", "Together these used 25 vCPU-minutes."]}}